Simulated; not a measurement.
{"formula": "Sr4RhI3", "space_group": "P2/c", "property": "electric field gradients and quadrupole couplings", "method": {"name": "r²SCAN+rVV10", "program": "dft", "known_error": "In our tests on 74 crystals, 83 quadrupole couplings of various elements lay typically 10% from the measured ones, and within 25% four times in five, though small ones can be far off."}, "notes": ["The gradients are for atoms at rest. Vzz is the tensor's principal value of largest size. A coupling is the size of eQVzz/h, for the isotope's tabulated quadrupole moment Q (Stone, IAEA, INDC(NDS)-0833, 2021). A site's number counts its element's sites in the structure's order.", "Spin–orbit coupling is left out, which can move the gradients at and beside I. In our tests it moved some heavy elements' by next to nothing, and Bi's in Bi₂Se₃ by over half."], "caution": "Some of these results are doubtful; see the notes after them.", "structure": {"cell": {"a": 8.519, "b": 9.601, "c": 7.76, "beta": 108.53}, "sites": [["Sr", "4g", 0.1983, 0.1009, 0.4907], ["Sr", "4g", 0.2138, 0.3212, 0.957], ["Rh", "2e", 0, 0.8856, 0.25], ["I", "2e", 0, 0.3998, 0.25], ["I", "2f", 0.5, 0.1276, 0.25], ["I", "2f", 0.5, 0.6029, 0.25]], "relaxed_in": "r²SCAN+rVV10", "starting_structure": "a calculated one from the Alexandria database"}, "values": {"sites": {"Sr1": {"Vzz_1e21_V_per_m2": -4.25, "asymmetry": 0.68, "isotope": "87Sr", "quadrupole_coupling_size_MHz": 31.3, "highest_NQR_line_MHz": 5.02}, "Sr2": {"Vzz_1e21_V_per_m2": -2.36, "asymmetry": 0.15, "isotope": "87Sr", "quadrupole_coupling_size_MHz": 17.4, "highest_NQR_line_MHz": 2.89}, "Rh": {"Vzz_1e21_V_per_m2": -9.54, "asymmetry": 0.03}, "I1": {"Vzz_1e21_V_per_m2": -4.25, "asymmetry": 0.24, "Vzz_axis": "at 58° to its shortest bond (to Sr)", "isotope": "127I", "quadrupole_coupling_size_MHz": 70.7, "highest_NQR_line_MHz": 21.0}, "I2": {"Vzz_1e21_V_per_m2": 3.41, "asymmetry": 0.72, "Vzz_axis": "at 47° to its shortest bond (to Sr)", "isotope": "127I", "quadrupole_coupling_size_MHz": 56.7, "highest_NQR_line_MHz": 15.7}, "I3": {"Vzz_1e21_V_per_m2": -5.45, "asymmetry": 0.84, "Vzz_axis": "at 55° to its shortest bond (to Sr)", "isotope": "127I", "quadrupole_coupling_size_MHz": 90.6, "highest_NQR_line_MHz": 24.6}}}, "ground_state": {"method": "r²SCAN+rVV10", "program": "dft", "energy_above_hull_meV_per_atom": 25, "magnetic_order": "none"}, "notes_on_the_results": {"notes": ["By Löwdin's projections, I1's p orbital along the axis of Vzz holds 1.77 electrons, and the two across it 1.74 each on average; I2's p orbital along the axis of Vzz holds 1.72 electrons, and the two across it 1.78 each on average; I3's p orbital along the axis of Vzz holds 1.82 electrons, and the two across it 1.78 each on average. These counts move charge from anions to cations, so they compare only between sites with like neighbours, and to about 0.03 electron. In our tests an imbalance of under 0.2 electron followed the gradient poorly.", "At Sr1, Sr2 and Rh, a coarser mesh of k-points may change the gradient by up to a quarter, or by 0.04 × 10²¹ V/m² where it is small.", "Where the asymmetry is near 1, Vzz's sign and axis say little."]}, "run_times": {"this_property": ["r²SCAN+rVV10 single point with electric field gradients, 2 runs (16 atoms): 38 s (144 k-points) and 59 s (336 k-points) on 16 vCPUs (Intel Xeon).", "r²SCAN+rVV10 single point (16 atoms, 144 k-points): 65 s on 16 vCPUs (Intel Xeon).", "Together these used 43 vCPU-minutes."]}}